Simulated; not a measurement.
{"subject": "A step of wet etching: the Ge–Ge bond of Ge(GeH₃)₃–GeH₃, attacked in water by peracetic acid, as an oxidant, with 3 further water molecules", "context": "The cluster is a free molecule that stands for one site of germanium, with no lattice to hold it. The etchant is met in mixtures of HF, H₂O₂ and acetic acid. Clusters and etchants are crossed systematically, so this needn't be a workable etch, and one step's rate isn't a film's etch rate.", "cluster_smiles": "[GeH3][Ge:1]([GeH3])([GeH3])[GeH3:2]", "etchant_smiles": "[OH:3][O:4]C(C)=O", "numbered_atoms": "1 is the centre, 2 leaves it, and 3 or an atom like it attacks, and parts from 4. Protons on N, O, S and halogens are free to move, so the names are of the starting forms.", "total_charge": 0, "method": {"search": "A learned potential (OrbMol-v2), with a correction for the solvent that we fitted to DFT, searched at random for the complexes, intermediates and saddles, with protons passing directly or by way of the other molecules. It kept only paths on which the named etchant breaks the named bond, though a water may bind the centre too, and which leave the cluster's other bonds whole. So an attack by another of the molecules, on another bond or on a capping group may be faster. Most of that search ran on a quicker network that we taught to copy the potential, which then refined the lowest. A further search sought only a 1,2-shift, in which the oxidant's O binds one end of the bond, and the other end moves on to it as the oxidant splits. All structures are closed shells, so no path by way of radicals, or of the solid's own electrons and holes, was searched.", "structures_and_vibrations": "B3LYP-D4 in PySCF, in a C-PCM continuum of water with SMD's radii (but at least 2 Å for metals), then converged the lowest candidates, followed each saddle downhill to both its ends by relaxations in short steps, and gave the vibrations, by differences of its forces. Its basis is def2-SVP on H to F, and def2-TZVP on heavier atoms without the main groups' f functions, with diffuse functions on N, chalcogens and halogens. Every structure, vibration and energy here is from DFT or beyond. ", "energies": "Final energies are single points by PySCF, in the def2-TZVPD basis with density fitting, in SMD's continuum of water at 25 °C, with SMD18's radii for Br and I and at least 2 Å for each metal. Elements past Kr have def2's scalar-relativistic core potentials, and there is no other relativity, no spin–orbit coupling and no counterpoise correction. The second continuum is C-PCM, with 1.2 times the van der Waals radii (1.32 Å for H, and at least 2.4 Å for metals) and no surface tensions. The values in a vacuum are on the same structures. There most ions with two or more negative charges don't bind their last electrons, which only the basis holds in.", "charges_and_bond_orders": "Charges, Wiberg's bond orders (both in intrinsic atomic orbitals) and frontier levels are ωB97M-V's in SMD. Atoms are numbered by their lines in that point's own structure, and angles are in degrees.", "free_energies": "A free energy adds to each method's energy the zero-point and thermal terms of a rigid rotor and harmonic oscillator, with Grimme's free-rotor entropy for soft modes, at 1 mol/L. Each state is the lowest arrangement that was found for it, with no symmetry number or entropy of conformers, so values are for one bond. Changes of conformer and of hydrogen bonds, the moves of protons away from an intermediate's centre or within the reactants' and products' complexes, and a metal's uptake of water are all taken to be fast.", "barriers_and_rates": "The barrier is the largest rise in free energy along the path, from the separate reactants, their complex, or any intermediate that is reached before that rise's top. B3LYP-D4, with estimated thermal terms, judges which minima off the path are so reached. But where such a minimum seemed deep enough to raise the barrier, and its way in lay within about 30 kJ/mol of that top, ωB97M-V at 25 °C settles it for all methods. Every method's barrier is along the path that is lowest by ωB97M-V, which needn't be its own lowest. Rates are Eyring's, with no tunnelling or recrossing. The continuum is that of pure water at 25 °C at every temperature, which is a rough stand-in for a hot or concentrated bath, and its own entropy is counted in the energy. Bringing molecules together costs a gas's entropy here, so a barrier from the separate reactants probably grows too fast with temperature, by roughly 15 kJ/mol in 100 K, and these rates give no reliable activation energy."}, "known_errors": "These calculations missed their check against measurements, in every method. On 31 measured rates of molecules in water, ωB97M-V's barriers are 13 kJ/mol (17%) off on average, which is over a hundredfold in rate. It orders 49 of 53 clearly different pairs of molecules' rates rightly, but its differences are about as far off as the measured ones are large. Against 19 etch rates of Si, Ge and their compounds, each taken as one site's barrier, it's 27 kJ/mol (30%) off, and orders only 16 of 21 clear pairs rightly, so it doesn't predict selectivities. Its 22 activation energies are 30 kJ/mol (51%) too low on average. No molecule tested an oxidation, fluoride's attack on Si, or any bond of Si or Ge but Si–O, and nothing tested HfO₂, ZrO₂, a low-k film or any III–V compound but AlN. For bonds of Ge, ωB97M-V rightly makes SiGe slower than Si in TMAH, but with a barrier 40 kJ/mol (46%) too high. That of Ge in H₂O₂ is 57 (83%) too high, which wrongly makes it slower than Si there, though it really etches far faster. In our oxidations by peroxides, ωB97M-V is on average 14 kJ/mol (about 12% of the barrier) above CCSD(T) at 100 highest saddles whose O–O is over 1.7 Å, by up to 49, but on average level with it at 292 shorter ones. So a barrier with a long O–O is probably too high, and its choice between two mechanisms with unlike O–O lengths is unreliable. The products' complex is the lowest oxidised form that was found, which may lie further steps beyond the last saddle. In our own tests, three new searches in place of the one, with an earlier and less thorough way of following them up, moved 102 barriers by 4 kJ/mol (6%) on average, 13 of them by over 10, and by at most 26. Converging and vibrating the structures again in a triple-zeta basis on every atom moved 21 smaller cases' barriers by 1.2 kJ/mol (1.4%) on average, and by at most 4. The forces leave out the grid's response. Adding it, on a finer grid, moved 34 structures' free energies by 0.3 kJ/mol on average (0.4% of a typical barrier), and by at most 3.", "separate_reactants": {"about": "The zero of every level is the cluster alone at 1 mol/L, and the etchant together with its waters at 1 mol/L, each in the continuum.", "cluster": {"centre": "Ge2", "centre's_charge": -0.1, "centre's_neighbours": [{"atoms": "Ge2–Ge5", "group": "GeH₃, which leaves", "length_ang": 2.438, "bond_order": 0.98, "charge": 0.29}, {"atoms": "Ge2–Ge1", "group": "GeH₃", "length_ang": 2.438, "bond_order": 0.98, "charge": 0.29, "angle_from_the_leaving_atom": 110}, {"atoms": "Ge2–Ge3", "group": "GeH₃", "length_ang": 2.438, "bond_order": 0.98, "charge": 0.29, "angle_from_the_leaving_atom": 110}, {"atoms": "Ge2–Ge4", "group": "GeH₃", "length_ang": 2.438, "bond_order": 0.98, "charge": 0.29, "angle_from_the_leaving_atom": 109}], "highest_filled_eV": -9.221, "lowest_empty_eV": 1.117}, "etchant_with_its_waters": {"molecules": "C₂H₄O₃ + 3 H₂O", "highest_filled_eV": -11.032}}, "mechanism": "oxidation in one step", "lowest_path_found": [{"point": "the reactants' complex", "molecules": "Ge₅H₁₂ + C₂H₄O₃ + 3 H₂O", "free_energy_at_25_C_kJ_per_mol": {"ωB97M-V": 24.2, "PBE0-D3(BJ)": 23.8, "r²SCAN-D4": 27.6, "LC-ωPBE-D3(BJ)": 21.9, "ωB97M-V in C-PCM": 41.8}, "energy_without_thermal_terms_by_ωB97M-V_kJ_per_mol": -32.6, "centre": "Ge2", "centre's_charge": -0.1, "centre's_neighbours": [{"atoms": "Ge2–Ge5", "group": "GeH₃, which leaves", "length_ang": 2.445, "bond_order": 0.98, "charge": 0.29}, {"atoms": "Ge2–Ge1", "group": "GeH₃", "length_ang": 2.44, "bond_order": 0.98, "charge": 0.29, "angle_from_the_leaving_atom": 110}, {"atoms": "Ge2–Ge3", "group": "GeH₃", "length_ang": 2.442, "bond_order": 0.98, "charge": 0.29, "angle_from_the_leaving_atom": 108}, {"atoms": "Ge2–Ge4", "group": "GeH₃", "length_ang": 2.438, "bond_order": 0.98, "charge": 0.28, "angle_from_the_leaving_atom": 111}]}, {"point": "saddle 1", "what": "Between the two ends of its descents, Ge2–O6 forms, Ge5–O6 forms, Ge2–Ge5 breaks and O6–O7 breaks.", "unstable_mode_per_cm": "506i", "that_mode_mostly_changes": ["O6–O7", "Ge2–O6", "Ge5–O6"], "free_energy_at_25_C_kJ_per_mol": {"ωB97M-V": 150.0, "PBE0-D3(BJ)": 130.0, "r²SCAN-D4": 94.1, "LC-ωPBE-D3(BJ)": 176.0, "ωB97M-V in C-PCM": 173.4}, "energy_without_thermal_terms_by_ωB97M-V_kJ_per_mol": 98.6, "centre": "Ge2", "centre's_charge": -0.05, "centre's_neighbours": [{"atoms": "Ge2–Ge5", "group": "GeH₃(O), which leaves", "length_ang": 2.584, "bond_order": 0.73, "charge": 0.39}, {"atoms": "Ge2–Ge1", "group": "GeH₃", "length_ang": 2.437, "bond_order": 0.97, "charge": 0.31, "angle_from_the_leaving_atom": 129}, {"atoms": "Ge2–Ge3", "group": "GeH₃", "length_ang": 2.45, "bond_order": 0.97, "charge": 0.29, "angle_from_the_leaving_atom": 102}, {"atoms": "Ge2–Ge4", "group": "GeH₃", "length_ang": 2.459, "bond_order": 0.95, "charge": 0.3, "angle_from_the_leaving_atom": 97}, {"atoms": "Ge2–O6", "group": "OH(Ge)(O)", "length_ang": 2.618, "bond_order": 0.18, "charge": -0.41, "hydrogen_bonds_accepted": 0, "angle_from_the_leaving_atom": 54}], "other_changing_bonds": [{"atoms": "Ge5–O6", "length_ang": 2.355, "bond_order": 0.23}, {"atoms": "O6–O7", "length_ang": 1.765, "bond_order": 0.63}]}, {"point": "the products' complex", "molecules": "Ge₅H₁₂O + C₂H₄O₂ + 3 H₂O", "free_energy_at_25_C_kJ_per_mol": {"ωB97M-V": -320.9, "PBE0-D3(BJ)": -304.0, "r²SCAN-D4": -308.6, "LC-ωPBE-D3(BJ)": -320.2, "ωB97M-V in C-PCM": -301.4}, "energy_without_thermal_terms_by_ωB97M-V_kJ_per_mol": -384.7, "centre": "Ge2", "centre's_charge": 0.42, "centre's_neighbours": [{"atoms": "Ge2–Ge5", "group": "GeH₃(O), which leaves", "length_ang": 3.265, "bond_order": 0, "charge": 0.8}, {"atoms": "Ge2–Ge1", "group": "GeH₃", "length_ang": 2.446, "bond_order": 0.96, "charge": 0.28}, {"atoms": "Ge2–Ge3", "group": "GeH₃", "length_ang": 2.45, "bond_order": 0.96, "charge": 0.27}, {"atoms": "Ge2–Ge4", "group": "GeH₃", "length_ang": 2.451, "bond_order": 0.95, "charge": 0.26}, {"atoms": "Ge2–O6", "group": "O(Ge)", "length_ang": 1.855, "bond_order": 0.7, "charge": -0.88, "hydrogen_bonds_accepted": 2}]}], "barrier": {"at_25_C_kJ_per_mol": {"ωB97M-V": 150.0, "PBE0-D3(BJ)": 130.0, "r²SCAN-D4": 94.1, "LC-ωPBE-D3(BJ)": 176.0, "ωB97M-V in C-PCM": 173.4}, "range_over_the_methods_kJ_per_mol": 81.9, "that_range_as_percent_of_ωB97M-V's_barrier": 55, "by_ωB97M-V_it_runs": "from the separate reactants to saddle 1", "its_parts_by_ωB97M-V_kJ_per_mol": {"energy_in_a_vacuum": 143.6, "the_continuum": -45.0, "zero_point_energy": -1.3, "thermal_enthalpy": 4.5, "minus_T_times_entropy": 48.2}, "the_same_rise_by_the_structures'_B3LYP-D4_kJ_per_mol": 119.8}, "rates": [{"celsius": 25, "barrier_by_ωB97M-V_kJ_per_mol": 150.0, "log10_of_the_rate_per_second_with_1_mol_per_L_of_etchant": {"ωB97M-V": -13.5, "PBE0-D3(BJ)": -10.0, "r²SCAN-D4": -3.7, "LC-ωPBE-D3(BJ)": -18.0, "ωB97M-V in C-PCM": -17.6}, "log10_of_the_dilute_rate_constant_from_the_separate_reactants_by_ωB97M-V_L_per_mol_s": -13.5}, {"celsius": 80, "barrier_by_ωB97M-V_kJ_per_mol": 159.3, "log10_of_the_rate_per_second_with_1_mol_per_L_of_etchant": {"ωB97M-V": -10.7, "PBE0-D3(BJ)": -7.7, "r²SCAN-D4": -2.4, "LC-ωPBE-D3(BJ)": -14.5, "ωB97M-V in C-PCM": -14.1}}], "net_reaction": {"about": "That bond's reaction with the neutral reagent, between separate molecules in the continuum with no explicit water, each at 1 mol/L but for water, which is pure. The path's own products may differ from these, as by taking up water. Against eight measured equilibria, ωB97M-V's net reactions are 28 kJ/mol (109%) too favourable for the four in which HF replaces a borate's OH, and 6 (47%) off on average for the rest.", "smiles": "CC(=O)OO + [GeH3][Ge]([GeH3])([GeH3])[GeH3] >> CC(=O)O + [GeH3][O][Ge]([GeH3])([GeH3])[GeH3]", "free_energy_at_25_C_kJ_per_mol": {"ωB97M-V": -332.3, "PBE0-D3(BJ)": -313.3, "r²SCAN-D4": -316.9, "LC-ωPBE-D3(BJ)": -330.0, "ωB97M-V in C-PCM": -323.9}, "energy_without_thermal_terms_by_ωB97M-V_kJ_per_mol": -335.1}, "other_saddles_or_held_points": {"about": "These are the structures' own B3LYP-D4 energies, with no thermal terms, above the reactants' complex. None is on the paths above.", "list": [{"between": ["the reactants' complex", "the products' complex"], "is_a_saddle": true, "energy_kJ_per_mol": 121.0, "changing_bonds_ang": ["Ge–Ge 2.54", "Ge–O 2.53", "Ge–O 2.19", "O–O 1.66", "O–H 1.48", "O–H 1.05"]}]}, "starts_in_the_search": 11695, "doubts": ["Some of these results are doubtful; see the notes after them."], "series": ["Ge–GeH₃, with H or GeH₃ on the centre, in which what changes is the number of GeH₃ groups on the centre", "Ge–GeH₃, with OH or GeH₃ on the centre, in which what changes is the number of GeH₃ groups on the centre", "Ge–GeH₃, with F or GeH₃ on the centre, in which what changes is the number of GeH₃ groups on the centre", "Ge–GeH₃, with GeH₃ or OGeH₃ on the centre, in which what changes is the number of OGeH₃ groups on the centre", "Ge(GeH₃)₃–GeH₃ with each etchant"], "structures_ang": {"the separate cluster": ["Ge 1.900 -1.438 0.512", "Ge -0.003 -0.001 0.003", "Ge -2.070 -1.262 0.287", "Ge 0.167 0.778 -2.301", "Ge 0.001 1.920 1.503", "H 1.839 -1.941 1.971", "H 1.923 -2.671 -0.418", "H 3.230 -0.673 0.327", "H -2.196 -1.788 1.734", "H -2.112 -2.474 -0.669", "H -3.300 -0.376 -0.009", "H 0.114 -0.409 -3.287", "H -0.993 1.739 -2.645", "H 1.496 1.531 -2.528", "H 1.305 2.733 1.352", "H -1.187 2.859 1.193", "H -0.115 1.471 2.976"], "the reactants' complex": ["Ge -0.235 -1.124 2.629", "Ge 1.666 -0.007 1.583", "Ge 2.745 1.368 3.290", "Ge 1.017 1.488 -0.229", "Ge 3.294 -1.659 0.810", "O -3.004 -0.959 -1.002", "O -1.754 -1.597 -0.729", "C -0.945 -1.674 -1.805", "C 0.312 -2.413 -1.464", "O -1.224 -1.213 -2.895", "O -2.777 1.230 0.384", "O -2.552 1.150 -3.635", "O -2.270 2.985 -1.616", "H 0.112 -1.465 4.096", "H -0.590 -2.441 1.910", "H -1.487 -0.222 2.644", "H 3.215 0.497 4.476", "H 3.981 2.095 2.716", "H 1.778 2.440 3.841", "H 0.224 2.689 0.331", "H 2.287 2.040 -0.915", "H 0.155 0.805 -1.305", "H 2.726 -3.091 0.904", "H 3.695 -1.400 -0.659", "H 4.576 -1.599 1.669", "H -2.190 0.294 -3.321", "H 0.366 -2.662 -0.398", "H 1.168 -1.784 -1.747", "H 0.345 -3.333 -2.067", "H -2.014 1.160 0.979", "H -2.915 -0.109 -0.446", "H -2.338 2.353 -2.375", "H -3.497 0.985 -3.776", "H -1.337 3.250 -1.592", "H -2.535 1.924 -0.287"], "saddle 1": ["Ge 1.286 -1.083 -2.101", "Ge -0.402 0.581 -1.537", "Ge -2.610 -0.208 -2.248", "Ge 0.098 2.677 -2.720", "Ge -0.925 1.655 0.754", "O 0.449 -0.258 0.793", "O 1.295 -1.319 1.921", "C 2.285 -0.699 2.494", "C 3.023 -1.574 3.487", "O 2.620 0.467 2.281", "O 3.049 2.028 0.036", "O -1.374 -2.163 0.669", "O -3.835 -1.100 1.256", "H 0.893 -2.450 -1.506", "H 2.665 -0.671 -1.552", "H 1.386 -1.226 -3.636", "H -3.730 0.510 -1.464", "H -2.797 0.093 -3.751", "H -2.752 -1.728 -2.034", "H 0.397 2.347 -4.198", "H -1.112 3.629 -2.647", "H 1.325 3.391 -2.116", "H 0.243 2.435 1.370", "H -1.879 2.688 0.077", "H -1.765 0.911 1.801", "H -0.271 -0.972 0.726", "H 4.061 -1.683 3.137", "H 3.040 -1.053 4.457", "H 2.563 -2.563 3.600", "H 2.777 1.450 0.781", "H 2.229 2.206 -0.447", "H -2.273 -1.795 0.856", "H -1.418 -2.466 -0.252", "H -3.979 -0.347 0.659", "H -4.561 -1.711 1.053"], "the products' complex": ["Ge -1.175 -1.444 1.213", "Ge -0.532 -1.308 -1.142", "Ge -0.751 -3.486 -2.242", "Ge -1.640 0.476 -2.408", "Ge 2.394 -0.992 -2.555", "O 1.266 -0.851 -1.126", "O -0.262 2.294 2.806", "C -1.164 2.339 1.967", "C -2.606 2.544 2.330", "O -0.959 2.187 0.677", "O 1.450 1.672 -0.095", "O 2.241 1.191 2.511", "O 2.560 -1.384 1.284", "H -0.944 -2.878 1.735", "H -0.376 -0.467 2.086", "H -2.678 -1.119 1.336", "H -2.228 -3.927 -2.162", "H 0.121 -4.547 -1.541", "H -0.342 -3.410 -3.727", "H -0.738 1.724 -2.453", "H -2.985 0.852 -1.753", "H -1.919 0.021 -3.856", "H 3.650 -0.226 -2.120", "H 2.657 -2.489 -2.783", "H 1.689 -0.347 -3.760", "H 0.018 1.993 0.428", "H -2.701 2.875 3.371", "H -3.077 3.266 1.647", "H -3.129 1.581 2.206", "H 1.398 0.769 -0.498", "H 1.942 1.537 0.744", "H 2.896 1.712 2.999", "H 1.365 1.606 2.695", "H 2.462 -0.535 1.759", "H 2.099 -1.233 0.429"]}, "notes_on_the_results": {"doubts": ["The structures' own method gives a barrier 30 kJ/mol lower, so ωB97M-V's own saddle may lie elsewhere."]}, "run_times": ["search by a learned potential (OrbMol-v2) plus a model of solvation, 3 runs (35 atoms): 480 to 1,207 s each on 32 vCPUs (AMD EPYC, Intel Xeon).", "convergence of saddles, with the descents to their ends, by B3LYP-D4 in C-PCM water, in PySCF, 3 runs (35 atoms): 3,143 to 3,556 s each on 16 vCPUs (AMD EPYC, Intel Xeon).", "relaxation of the lowest candidates by B3LYP-D4 in C-PCM water, in PySCF, 2 runs (35 atoms): 970 to 1,154 s each on 16 vCPUs (AMD EPYC).", "vibrations by B3LYP-D4 in C-PCM water, in PySCF, 8 runs (35 atoms): 1,057 to 1,530 s each on 32 vCPUs (AMD EPYC, Intel Xeon).", "def2-TZVPD single points in PySCF, in four functionals in SMD water, and in ωB97M-V also in C-PCM and a vacuum, 5 runs (35 atoms): 813 to 1,172 s each on 16 vCPUs (AMD EPYC, Intel Xeon).", "search by a learned potential (OrbMol-v2) plus a model of solvation, 4 runs (17 to 18 atoms): 38 to 634 s each on 16 vCPUs (AMD EPYC).", "relaxation of the lowest candidates by B3LYP-D4 in C-PCM water, in PySCF, 2 runs (17 to 18 atoms): 110 to 352 s each on 8 vCPUs (AMD EPYC).", "vibrations by B3LYP-D4 in C-PCM water, in PySCF, 3 runs (17 to 18 atoms): 214 to 537 s each on 16 vCPUs (AMD EPYC).", "relaxation of the lowest candidates by B3LYP-D4 in C-PCM water, in PySCF, 3 runs (8 to 18 atoms): 30 to 246 s each on 4 vCPUs (AMD EPYC).", "search by a learned potential (OrbMol-v2) plus a model of solvation, 2 runs (8 to 9 atoms): 22 to 279 s each on 4 vCPUs (AMD EPYC).", "vibrations by B3LYP-D4 in C-PCM water, in PySCF, 2 runs (8 to 9 atoms): 50 to 58 s each on 4 vCPUs (AMD EPYC).", "def2-TZVPD single points in PySCF, in four functionals in SMD water, and in ωB97M-V also in C-PCM and a vacuum, 5 runs (8 to 18 atoms): 44 to 610 s each on 4 vCPUs (AMD EPYC)."]}